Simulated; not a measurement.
{"material": "amorphous SiO₂/largely crystalline HfO₂ with an oxide layer of 75% Pa and 25% Ga", "family": "dipole layers between amorphous silica and largely crystalline hafnia", "design": {"dopant": "Pa", "codopant": "Ga", "share": 25}, "added_cations_1e14_per_cm2": {"Ga": 1.81, "Pa": 5.44}, "method": "Learned potentials made this structure. NEP89 quenched the two films, and PET-MAD relaxed them, and then, with every mass set to 25 u, melted the middle of the stack at 5000 K, held it at 3200 K for 4.5 ps, cooled it to 1400 K in 9 ps and then to 100 K, and relaxed it. r²SCAN at 500 eV (PAW, Γ point, dipole correction) then relaxed it for up to 12 steps, towards 0.12 eV/Å. Atoms tagged 0 stayed where the potentials put them, and those tagged 2 moved as one body. The undoped stacks' and crystalline oxides' values were calculated beforehand in the DFT code, with the same PAW files. A threshold shift is the vacuum step of a blank, which is the same stack with a layer of HfO₂, less this stack's.", "check_against_measurements": "This method missed its check: for six elements, differences between mean shifts were 0.32 V off, where 0.25 was allowed and predicting no change gives 0.44. That supports a large change's direction, and not its size. The other quantities are unchecked. No measured shift was compared for Ga. No measured shift was compared for Pa.", "limits": "There is no silicon channel, gate metal or fixed charge, and the layer was put at the interface by hand. The potentials have no explicit long-range electrostatics. PET-MAD's energies favour large dipoles more than r²SCAN's do, so it probably exaggerates differences between layers. The slab's free faces can set its gap. The melt's height is fixed by an assumed volume for each oxide, which the added thickness mostly repeats.", "note": "This is one small glass. Its step scatters from glass to glass by 0.6 to 1.2 V, depending on the layer, so only the mean of many is a prediction. A state's shares are as the DFT code divides it among the atoms, and another division would give other shares.", "zero_of_the_shifts": "The blank only adds HfO₂ to HfO₂, which should shift nothing, yet its vacuum step lies 0.26 ± 0.05 V from that of the stack with no layer, for an unknown cause. So the zero of these shifts is unsure by about that much, and those from the blank were mostly more negative than the measured ones. This layer's mean shift is negative from the blank and positive from the stack with no layer, so the calculation doesn't show which way it moves a threshold.", "threshold_shift_of_all_cells_V": {"mean": -0.136, "standard_error": 0.065, "cells": 128, "mean_from_the_stack_with_no_layer": 0.129}, "r2SCAN": {"vacuum_step_hafnia_less_silica_eV": -1.786, "slab_gap_eV": 3.042, "highest_filled_state_shares": {"Si": 0.02, "O": 0.94, "Hf": 0.01, "Ga": 0.0, "Pa": 0.03}, "lowest_empty_state_shares": {"Si": 0.0, "O": 0.11, "Hf": 0.02, "Ga": 0.0, "Pa": 0.87}, "threshold_shift_V": 0.368, "largest_force_left_eV_per_angstrom": 0.104, "dopants": {"Ga": {"effective_coordination_number": 4.59, "oxygen_bond_angstrom": 1.929, "share_of_its_oxygens_on_Si": 0.0, "share_of_its_oxygens_on_Hf": 0.89}, "Pa": {"effective_coordination_number": 5.13, "oxygen_bond_angstrom": 2.164, "share_of_its_oxygens_on_Si": 0.37, "share_of_its_oxygens_on_Hf": 0.63}}, "Si_O_Si_bridges": 39, "oxygens_on_one_Si": 18, "O_O_bonds": 0}, "structure_from_the_learned_potentials": {"cell_angstrom": [10.5, 10.5, 30.0], "elements": "Si O O Si Si Si Si O O Si Si O Si O O O O O O Si O O Si O O O O Si O Si O Si O O O O O O Si O O O Si O Si O Si Si O Si O Si Si O O Si O O O O O O O Si O Si O O O O O O O O O Hf Hf Hf O O O Hf O Hf O Hf O Hf Hf Hf O O O Hf O O Hf Hf O O Hf Hf O O O Hf O O Hf O O Hf O O O O O Hf Hf O O Hf O O Hf O O Hf Hf O O O O O O O O O O O Hf O O O Ga O O O O Pa O O O Pa O O Ga O O Pa O O Pa O Pa O O Pa O O", "tags": "00011000001101010111011001100101111101110100111110001101111001001010101012121222221222212211211211212121112211121121212211221222211121121121112211111111111111111111111111", "positions_angstrom": [[0.76, 0.581, 6.138], [4.452, 4.374, 8.304], [8.65, 3.185, 7.027], [3.374, 3.568, 12.24], [9.471, 3.509, 10.585], [4.683, 7.5, 6.837], [5.706, 1.906, 6.23], [0.191, 9.733, 6.844], [2.17, 0.05, 5.485], [8.631, 1.666, 6.438], [0.24, 5.117, 15.359], [5.691, 8.466, 11.606], [9.533, 9.768, 7.987], [8.577, 9.088, 13.267], [4.379, 6.017, 6.224], [9.193, 1.935, 10.469], [1.183, 1.844, 7.063], [2.255, 0.092, 10.278], [8.516, 4.002, 11.946], [9.95, 3.854, 12.823], [5.341, 3.475, 5.966], [5.58, 9.837, 9.3], [5.164, 6.129, 14.651], [3.704, 10.429, 7.74], [3.813, 7.754, 8.193], [3.776, 0.316, 12.529], [10.299, 5.066, 13.809], [9.352, 4.511, 7.631], [2.787, 3.875, 6.327], [2.825, 6.144, 16.537], [4.206, 8.718, 5.847], [9.333, 9.436, 14.623], [10.266, 10.041, 9.392], [9.586, 10.252, 18.551], [7.337, 1.278, 12.819], [7.792, 9.621, 10.574], [7.197, 1.58, 5.687], [9.46, 5.629, 16.228], [3.145, 4.468, 9.333], [7.349, 5.523, 17.542], [8.646, 0.603, 7.68], [3.499, 4.476, 10.893], [1.56, 3.396, 7.274], [2.054, 3.38, 8.82], [2.863, 7.304, 9.412], [2.819, 4.076, 13.664], [4.411, 7.628, 12.163], [3.204, 1.016, 11.2], [1.54, 8.197, 9.614], [7.62, 7.162, 7.986], [9.89, 1.242, 5.444], [4.726, 0.668, 8.77], [6.452, 8.793, 10.206], [0.391, 9.606, 11.759], [8.622, 8.436, 7.983], [1.029, 9.564, 10.291], [6.94, 7.355, 9.494], [4.289, 1.489, 10.07], [3.152, 4.6, 16.828], [9.582, 4.357, 9.227], [0.354, 4.46, 6.995], [0.205, 10.259, 14.261], [4.675, 0.869, 5.51], [4.265, 4.461, 6.679], [3.659, 7.22, 10.797], [3.661, 10.243, 6.115], [2.351, 5.841, 9.016], [8.454, 5.859, 7.402], [4.035, 6.785, 15.646], [5.608, 1.663, 7.847], [4.169, 10.074, 15.696], [6.298, 7.531, 7.099], [1.815, 8.784, 15.953], [6.619, 1.6, 24.553], [7.211, 10.121, 19.451], [5.181, 1.599, 23.027], [7.9, 7.056, 16.4], [10.436, 5.094, 23.023], [6.293, 10.348, 22.741], [9.064, 5.093, 24.491], [3.767, 6.854, 22.548], [10.431, 1.598, 23.024], [10.264, 1.558, 20.757], [5.178, 8.6, 23.033], [3.765, 10.352, 22.545], [7.766, 10.347, 24.125], [9.025, 3.339, 22.54], [5.944, 8.571, 19.076], [7.769, 6.846, 24.126], [7.769, 3.344, 24.123], [7.822, 5.041, 20.683], [2.49, 1.754, 20.238], [3.808, 8.604, 24.505], [9.086, 3.417, 20.395], [7.767, 1.769, 20.645], [9.019, 6.849, 22.541], [7.948, 0.173, 17.367], [8.912, 10.488, 20.477], [1.367, 8.599, 24.552], [4.935, 8.713, 20.849], [2.516, 6.849, 24.13], [8.758, 3.84, 17.134], [6.302, 3.347, 22.732], [4.447, 10.01, 18.62], [3.098, 1.959, 17.362], [3.789, 3.319, 20.454], [1.052, 3.346, 22.732], [6.624, 5.095, 24.553], [3.435, 10.28, 20.356], [7.098, 8.741, 17.215], [2.409, 6.984, 17.902], [2.518, 3.346, 24.126], [4.994, 2.014, 15.259], [7.696, 3.411, 18.794], [1.045, 6.848, 22.739], [4.919, 5.139, 20.941], [1.043, 10.35, 22.739], [9.15, 6.783, 20.413], [2.514, 10.35, 24.129], [9.06, 8.599, 24.496], [7.847, 3.406, 15.351], [3.379, 3.179, 15.429], [3.809, 1.599, 24.502], [3.774, 3.345, 22.544], [6.385, 5.194, 19.325], [6.294, 6.85, 22.742], [1.372, 5.096, 24.553], [10.43, 8.599, 23.025], [5.185, 5.096, 23.029], [9.156, 1.855, 17.015], [0.801, 0.495, 16.802], [9.84, 8.651, 20.925], [9.015, 10.349, 22.539], [7.322, 7.255, 19.727], [0.326, 3.874, 11.448], [6.62, 8.598, 24.556], [2.38, 8.456, 20.597], [4.962, 6.727, 18.815], [1.367, 1.602, 24.554], [5.232, 3.443, 19.1], [10.444, 1.58, 15.292], [8.551, 0.161, 15.397], [3.813, 5.098, 24.498], [9.059, 1.593, 24.498], [6.326, 1.893, 19.476], [9.975, 7.298, 18.55], [1.812, 10.183, 18.982], [4.937, 6.373, 13.057], [2.457, 2.321, 11.747], [8.95, 0.246, 11.86], [6.633, 6.743, 14.998], [10.302, 3.47, 18.702], [9.922, 2.375, 13.487], [2.719, 10.036, 14.266], [9.5, 8.277, 15.756], [5.188, 4.523, 14.885], [4.491, 0.735, 17.07], [0.355, 3.58, 15.938], [4.93, 3.072, 12.49], [1.134, 1.662, 18.504], [6.249, 1.237, 17.668], [1.451, 6.117, 15.627], [6.472, 2.905, 13.874], [10.3, 5.151, 20.917], [0.743, 8.642, 17.593], [3.34, 8.328, 13.156], [2.499, 4.74, 19.943], [3.19, 6.674, 20.185], [2.04, 1.643, 14.812], [4.952, 1.447, 20.801]]}, "structure_after_r2SCAN": {"cell_angstrom": [10.5, 10.5, 30.0], "elements": "Si O O Si Si Si Si O O Si Si O Si O O O O O O Si O O Si O O O O Si O Si O Si O O O O O O Si O O O Si O Si O Si Si O Si O Si Si O O Si O O O O O O O Si O Si O O O O O O O O O Hf Hf Hf O O O Hf O Hf O Hf O Hf Hf Hf O O O Hf O O Hf Hf O O Hf Hf O O O Hf O O Hf O O Hf O O O O O Hf Hf O O Hf O O Hf O O Hf Hf O O O O O O O O O O O Hf O O O Ga O O O O Pa O O O Pa O O Ga O O Pa O O Pa O Pa O O Pa O O", "tags": "00011000001101010111011001100101111101110100111110001101111001001010101012121222221222212211211211212121112211121121212211221222211121121121112211111111111111111111111111", "positions_angstrom": [[0.76, 0.581, 6.138], [4.452, 4.374, 8.304], [8.65, 3.185, 7.027], [3.696, 3.585, 12.285], [9.608, 3.492, 10.571], [4.683, 7.5, 6.837], [5.706, 1.906, 6.23], [0.191, 9.733, 6.844], [2.17, 0.05, 5.485], [8.631, 1.666, 6.438], [0.766, 5.174, 15.208], [5.798, 8.511, 11.615], [9.533, 9.768, 7.987], [8.99, 9.133, 13.386], [4.379, 6.017, 6.224], [9.268, 1.932, 10.477], [1.183, 1.844, 7.063], [2.202, 0.256, 10.274], [8.82, 4.001, 12.048], [10.359, 3.828, 12.757], [5.341, 3.475, 5.966], [5.603, 9.855, 9.312], [5.594, 6.201, 14.601], [3.704, 10.429, 7.74], [3.813, 7.754, 8.193], [3.883, 0.178, 12.4], [10.857, 5.067, 13.647], [9.352, 4.511, 7.631], [2.787, 3.875, 6.327], [3.298, 6.217, 16.52], [4.206, 8.718, 5.847], [9.927, 9.478, 14.622], [10.289, 10.037, 9.38], [10.224, 10.35, 18.502], [7.651, 1.258, 12.947], [7.858, 9.63, 10.582], [7.197, 1.58, 5.687], [9.935, 5.69, 15.997], [3.178, 4.436, 9.36], [7.924, 5.674, 17.44], [8.646, 0.603, 7.68], [3.695, 4.413, 10.884], [1.56, 3.396, 7.274], [2.054, 3.38, 8.82], [2.943, 7.295, 9.464], [3.204, 4.162, 13.709], [4.579, 7.614, 12.18], [3.267, 1.04, 11.202], [1.664, 8.254, 9.641], [7.62, 7.162, 7.986], [9.89, 1.242, 5.444], [4.726, 0.668, 8.77], [6.51, 8.822, 10.194], [0.43, 9.593, 11.706], [8.622, 8.436, 7.983], [1.089, 9.608, 10.25], [6.956, 7.369, 9.497], [4.311, 1.524, 10.052], [3.602, 4.671, 16.817], [9.582, 4.357, 9.227], [0.354, 4.46, 6.995], [0.822, 10.241, 14.228], [4.675, 0.869, 5.51], [4.265, 4.461, 6.679], [3.762, 7.224, 10.846], [3.661, 10.243, 6.115], [2.384, 5.831, 9.146], [8.454, 5.859, 7.402], [4.53, 6.846, 15.654], [5.608, 1.663, 7.847], [4.724, 10.156, 15.688], [6.298, 7.531, 7.099], [2.369, 8.764, 15.98], [7.269, 1.714, 24.482], [7.864, 10.177, 19.402], [5.831, 1.713, 22.956], [8.417, 7.146, 16.232], [11.086, 5.209, 22.952], [6.943, 10.462, 22.669], [9.714, 5.208, 24.42], [4.417, 6.969, 22.477], [11.081, 1.713, 22.953], [10.914, 1.674, 20.659], [5.828, 8.715, 22.962], [4.415, 10.466, 22.474], [8.416, 10.462, 24.054], [9.675, 3.453, 22.469], [6.575, 8.681, 18.979], [8.419, 6.961, 24.054], [8.419, 3.458, 24.052], [8.441, 5.157, 20.611], [3.134, 1.866, 20.137], [4.457, 8.718, 24.434], [9.71, 3.548, 20.311], [8.411, 1.873, 20.52], [9.669, 6.963, 22.47], [8.568, 0.258, 17.336], [9.55, 10.592, 20.419], [2.017, 8.714, 24.481], [5.536, 8.792, 20.76], [3.166, 6.963, 24.059], [9.306, 3.932, 17.017], [6.952, 3.462, 22.661], [5.061, 10.144, 18.57], [3.669, 2.051, 17.336], [4.398, 3.441, 20.39], [1.702, 3.461, 22.661], [7.274, 5.209, 24.482], [4.039, 10.385, 20.288], [7.681, 8.838, 17.123], [2.948, 7.046, 17.906], [3.168, 3.461, 24.055], [5.523, 2.113, 15.277], [8.291, 3.566, 18.716], [1.695, 6.963, 22.668], [5.561, 5.272, 20.862], [1.693, 10.464, 22.668], [9.759, 6.891, 20.347], [3.164, 10.464, 24.058], [9.709, 8.713, 24.424], [8.301, 3.449, 15.314], [3.864, 3.245, 15.443], [4.459, 1.714, 24.43], [4.424, 3.46, 22.473], [7.013, 5.319, 19.241], [6.944, 6.964, 22.67], [2.022, 5.21, 24.481], [11.08, 8.714, 22.954], [5.835, 5.21, 22.957], [9.762, 1.949, 16.999], [1.405, 0.553, 16.776], [10.485, 8.755, 20.851], [9.665, 10.464, 22.467], [7.927, 7.364, 19.672], [0.556, 3.81, 11.286], [7.269, 8.712, 24.484], [2.989, 8.554, 20.51], [5.574, 6.854, 18.729], [2.017, 1.716, 24.483], [5.83, 3.573, 19.015], [11.004, 1.621, 15.242], [9.216, 0.25, 15.386], [4.463, 5.212, 24.426], [9.709, 1.708, 24.427], [6.938, 2.044, 19.401], [10.563, 7.332, 18.484], [2.364, 10.31, 18.979], [5.24, 6.383, 13.023], [2.698, 2.351, 11.916], [9.086, 0.212, 11.833], [7.074, 6.824, 14.884], [10.907, 3.573, 18.623], [10.362, 2.366, 13.447], [3.195, 10.05, 14.349], [10.098, 8.36, 15.79], [5.64, 4.594, 14.855], [5.11, 0.875, 16.996], [0.853, 3.652, 15.829], [5.258, 3.095, 12.526], [1.686, 1.757, 18.482], [6.883, 1.327, 17.621], [1.947, 6.181, 15.57], [6.9, 3.011, 13.843], [10.906, 5.256, 20.854], [1.336, 8.733, 17.645], [3.59, 8.281, 13.269], [3.119, 4.894, 19.995], [3.904, 6.807, 20.156], [2.574, 1.698, 14.795], [5.598, 1.586, 20.747]]}, "run_times": ["melt and quench of 2 cells with the learned potential PET-MAD, 64 runs (170 atoms): 2,707 to 6,638 s each on 4 vCPUs (AMD EPYC, Intel Xeon).", "r²SCAN relaxation, 128 runs (170 atoms): 291 to 1,567 s each on 16 vCPUs (AMD EPYC, Intel Xeon).", "HSE06 single point, 4 runs (170 atoms): 476 to 1,054 s each on 16 vCPUs (AMD EPYC, Intel Xeon)."]}